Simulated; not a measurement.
{"title": "Later ligand exchange, on hydroxylated α-Al₂O₃(0001), with 15.3 bridging OH per nm²: first Ta(NMe₂)₅ binds at O–H and loses NMe₂ as HNMe₂; then the grafted group loses NMe₂ as HNMe₂ to another O–H; and in this step the grafted group loses NMe₂ as HNMe₂ to another O–H", "sort": "later ligand exchange", "process": "Steps of this sort occur in a precursor's half-cycle of atomic layer deposition. These molecules and this surface are one of many combinations that were calculated for comparison, and need not be a working process.", "equation": "O–H* + (O)₂Ta(NMe₂)₃* → (O)₃Ta(NMe₂)₂* + HNMe₂", "notation": "A star marks what is bound to the surface. The atoms before a grafted atom count the surface's hydrogens that its ligands have taken, and it may be bonded to more. NMe₂ is dimethylamido.", "surface": "hydroxylated α-Al₂O₃(0001), with 15.3 bridging OH per nm², carrying the product of O–H* + Ta(NMe₂)₅ → O–Ta(NMe₂)₄* + HNMe₂, and then of O–H* + O–Ta(NMe₂)₄* → (O)₂Ta(NMe₂)₃* + HNMe₂. Its Ta atom is bonded to two O and one OH of the face's own", "molecules": ["Ta(NMe₂)₅, pentakis(dimethylamido)tantalum (PDMAT)", "HNMe₂, dimethylamine"], "series": [{"series": "on several surfaces: first Ta(NMe₂)₅ binds at X–H and loses NMe₂ as HNMe₂; then the grafted group loses NMe₂ as HNMe₂ to another X–H; and in this step the grafted group loses NMe₂ as HNMe₂ to another X–H", "what_changes": "the surface", "here": "hydroxylated α-Al₂O₃(0001), with 15.3 bridging OH per nm²"}, {"series": "on hydroxylated α-Al₂O₃(0001), with 15.3 bridging OH per nm²: first TaL₅ binds at O–H and loses L as HL; then the grafted group loses L as HL to another O–H; and in this step the grafted group loses L as HL to another O–H", "what_changes": "the ligand L", "here": "NMe₂"}, {"series": "on hydroxylated α-Al₂O₃(0001), with 15.3 bridging OH per nm²: Ta(NMe₂)₅ loses one NMe₂ after another, the first as it arrives from the gas", "what_changes": "the number of ligands already lost", "here": 2}], "method": {"slab": "The slab was cut from the bulk crystal, with 4 Al–O₃–Al layers, of which the lowest is held. Each outer Al was replaced by three H. Its back is bare and relaxed. The cell has r²SCAN+rVV10's own lattice constants. For this record DFT relaxed all but the 35 held atoms of the slab's 180 (Al₄₉TaC₆H₃₇N₃O₈₄), in a periodic cell of 12.58 by 12.58 Å at 120° (1.37 nm²) that is 25 Å high. Any DFT that went into making the slab beforehand, as for its lattice constants, was done in our DFT code, another plane-wave PAW code.", "dft": "Plane-wave PAW DFT in VASP 6.6.1, with a cutoff of 500 eV, the Γ point alone, Gaussian smearing of 0.01 eV and a dipole correction. Each gas is one molecule in a box, at the same cutoff. The PAW datasets are VASP's Al, C_GW_new, H_GW, N_GW_new, O_GW_new and Ta_sv_GW, whose projectors are applied in real space on slabs. Structures were converged on r²SCAN+rVV10's own forces, to 0.03 eV/Å unless a doubt says otherwise, by our optimiser, in which a learned potential only chooses the next point. Each energy is then a single point from a fresh start, with its total moment held at a whole number. Where a closed shell on a slab had orbitals that polarise easily, or a narrow gap, a start with opposed moments was tried too, and a triplet if that won, if the gap was narrow or, in r²SCAN+rVV10, if one atom had filled and empty levels close together. A molecule with a small gap was tried at other total moments. Other methods began from r²SCAN+rVV10's moments, and on a slab kept an open shell's total. The lowest state is given, and that search can miss a lower one. The values in HSE06-D3(BJ), rev-vdW-DF2 and RPBE are such single points on r²SCAN+rVV10's structures, and not those methods' own minima or saddles. RPBE has no dispersion term, so can put a state that dispersion binds, as it does a large adsorbed molecule, far too high. Short launches in RPBE start each run, seed its spins, and print the charges of r²SCAN+rVV10's orbitals, which they then hold still. Their energies and forces, of which VASP can warn, aren't used.", "search": "Paths were searched with the potential PET-MAD (PET-MAD-S 1.6, learned from r²SCAN without spin), with D3(BJ) added. From 27 choices of reacting atoms it relaxed 220 poses with the bonds half made, tried to climb from 34 of them to saddles, and drove the bonds from 20 other starts, and found 35 paths, repeats included. The choices were of these sorts: at an OH bonded to two Al and one Ta, with that group's own hydrogen; at an OH bonded to two Al, with that group's own hydrogen; at an OH bonded to two Al and one Ta, with the proton of a neighbour, an OH bonded to two Al; at an OH bonded to two Al, with the proton of a neighbour, an OH bonded to two Al. A second learned potential made 179 further searches for saddles. The path that is given began as the second potential's proposal. 8 of the lowest paths were then tried in DFT. The record gives one that runs downhill from the gas if there is one, and otherwise the lowest, preferring those without side reactions. Each saddle has a negative curvature in DFT, and was followed down on both sides. A lower path, or another reaction altogether, may exist.", "zero_point_terms": "They are harmonic, from the vibrations of 20 atoms at and around the reacting bonds, with all the others held. Each is for r²SCAN+rVV10's own states, and needn't suit a method whose value is between others. DFT's are from central differences of 0.03 Å, which soften the turning of an X–H, so that a free H₂'s or HF's reads up to about 200i cm⁻¹. "}, "known_errors": ["This sort of step missed our check against measurements. Against 4 measured apparent activation energies, of silanes with silica's OH and of water with Al–CH₃, with zero-point terms added, r²SCAN+rVV10 was off by 0.27 eV on average (31% of their mean size), and too low in 2. On the same structures the error was 0.26 eV (30%) in HSE06-D3(BJ), 0.28 eV (33%) in rev-vdW-DF2, 0.48 eV (56%) in RPBE. Of 5 differences over 0.3 eV between those cases, r²SCAN+rVV10 had the right sign in 3, and was off by 0.45 eV (55%) on average. One reference was measured in supercritical CO₂, and one is our slope through two measured rates. No barrier of a metal precursor, or on a nitride, was checked. As a rough test of energies, one molecule's ligand exchanges in r²SCAN+rVV10 released this share of a whole cycle's measured heat, which includes the film's condensation: 72% for Al₂O₃. These checks, and any counts of repeated searches, are from calculations in our DFT code, another code. On our DFT code's structures for 81 cases, VASP's barriers and energies differed from that code's by a mean 0.016 eV in r²SCAN+rVV10 (1.4% of their mean size), by 0.009 eV or less in HSE06-D3(BJ) and RPBE (under 1%), and by 0.031 eV in rev-vdW-DF2 (3%). In the 38 quickest of 64 cases that were repeated whole, r²SCAN+rVV10's values differed by a median 0.013 eV (1%). But three of those searches ended with another path or site, and had values up to fourfold, or 1.5 eV, apart.", "In 97 random steps of this kind, searched with one potential, a second search with twice the tries found a path more than 0.1 eV lower, or one with no barrier, in 16, where barriers averaged 0.9 eV. Three slower ones hadn't ended, and neither search can find a mechanism that wasn't among its routes.", "In our DFT code, a finer k-mesh moved barriers and reaction energies by under 0.01 eV on average (under 1%), and by 0.17 eV at most.", "Energies are electronic ones, extrapolated to no smearing, with no zero-point, thermal or entropy terms and no spin–orbit coupling. They hold for this slab and coverage, and the slab's size wasn't varied for this case."], "doubts": ["Some of these results are doubtful; see the notes after them."], "reacting_bonds": {"site_and_mechanism": "at an OH bonded to two Al and one Ta, with the proton of a neighbour, an OH bonded to two Al", "bonds_to_form": ["H137–N173"], "bonds_to_break": ["O130–H137"], "bonds_free_to_break_or_stay": ["Ta153–N173"]}, "outcome": "One saddle was found on the path. The path's largest rise is from the surface before the step to the products apart.", "values": [{"quantity": "barrier", "definition": "The energy of the saddle less that of the surface before the step. The path itself starts 0.29 eV above the latter, and no barrier between those two was calculated.", "eV": {"r²SCAN+rVV10": 0.4, "HSE06-D3(BJ)": 0.43, "rev-vdW-DF2": 0.35, "RPBE": 0.41}, "agreement": "The slab's 3 methods with dispersion span 0.08 eV, or 20% of r²SCAN+rVV10's value.", "zero_point_term_to_add_eV": {"r²SCAN+rVV10": -0.08}}, {"quantity": "reverse barrier", "definition": "The energy of the saddle less that of the path's end.", "eV": {"r²SCAN+rVV10": 0.0, "HSE06-D3(BJ)": 0.01, "rev-vdW-DF2": 0.01, "RPBE": 0.02}, "agreement": "The slab's 3 methods with dispersion span 0.01 eV.", "zero_point_term_to_add_eV": {"r²SCAN+rVV10": -0.06}}, {"quantity": "largest rise", "definition": "Each method's own largest rise from one state to a later one, between the reactants and the products, among the states that it calculated. In r²SCAN+rVV10 it's from the surface before the step to the products apart.", "eV": {"r²SCAN+rVV10": 2.08, "HSE06-D3(BJ)": 1.94, "rev-vdW-DF2": 1.88, "RPBE": 0.56}, "agreement": "The slab's 3 methods with dispersion span 0.20 eV, or 10% of r²SCAN+rVV10's value.", "zero_point_term_to_add_eV": {"r²SCAN+rVV10": -0.05}}, {"quantity": "reaction energy", "definition": "The energy of the products apart less that of the surface before the step. It's negative where the step releases energy. The surface after was relaxed from this path's end, and may not be in its lowest form.", "eV": {"r²SCAN+rVV10": 2.08, "HSE06-D3(BJ)": 1.94, "rev-vdW-DF2": 1.88, "RPBE": 0.56}, "agreement": "The slab's 3 methods with dispersion agree on the sign, and span 0.20 eV, or 10% of r²SCAN+rVV10's value. RPBE, without dispersion, has the same sign as r²SCAN+rVV10.", "zero_point_term_to_add_eV": {"r²SCAN+rVV10": -0.05}}, {"quantity": "reaction energy to the lowest product found", "definition": "The same equation's energy, to the lowest product of a separate search over sites and conformers, which a learned potential proposed and DFT relaxed. No path to that product was calculated. This case's series take this value. Its route or site, before it relaxed: at an OH bonded to two Al, with that group's own hydrogen.", "eV": {"r²SCAN+rVV10": -0.11, "HSE06-D3(BJ)": -0.22, "rev-vdW-DF2": -0.18, "RPBE": -1.27}, "agreement": "The slab's 3 methods with dispersion agree on the sign, and span 0.11 eV, or 100% of r²SCAN+rVV10's value. RPBE, without dispersion, has the same sign as r²SCAN+rVV10."}, {"quantity": "reaction energy before anything leaves", "definition": "The energy of the path's end less that of the surface before the step.", "eV": {"r²SCAN+rVV10": 0.4, "HSE06-D3(BJ)": 0.43, "rev-vdW-DF2": 0.35, "RPBE": 0.39}, "agreement": "The slab's 3 methods with dispersion agree on the sign, and span 0.08 eV, or 20% of r²SCAN+rVV10's value. RPBE, without dispersion, has the same sign as r²SCAN+rVV10.", "zero_point_term_to_add_eV": {"r²SCAN+rVV10": -0.02}}, {"quantity": "desorption energy of what leaves", "definition": "The energy of the products apart less that of the path's end. It includes the surface's relaxation afterwards, and no barrier to it was searched for.", "eV": {"r²SCAN+rVV10": 1.68, "HSE06-D3(BJ)": 1.52, "rev-vdW-DF2": 1.54, "RPBE": 0.17}, "agreement": "The slab's 3 methods with dispersion agree on the sign, and span 0.16 eV, or 10% of r²SCAN+rVV10's value. RPBE, without dispersion, has the same sign as r²SCAN+rVV10.", "zero_point_term_to_add_eV": {"r²SCAN+rVV10": -0.03}}], "rate_constants": {"about": "log₁₀ of rates in s⁻¹ over one saddle at one site, by harmonic transition-state theory. Each takes its method's energies, and r²SCAN+rVV10's quantum vibrations of the atoms that the zero-point terms cover, with those under 50 cm⁻¹ raised to that. The spread is that of the methods with dispersion. It isn't the whole error, since tunnelling, other paths, anharmonic motion and the other atoms' entropy are left out. None is given where a barrier is too low for the theory, or from a molecule that the method binds by under 3kT. They haven't been checked against measurements, and aren't rates of growth or etching.", "tables": [{"of": "From the surface before the step over the saddle. The products lie above this saddle, so the whole step can be far slower.", "rates": [{"celsius": 100, "log10_per_second": {"r²SCAN+rVV10": 8.0, "HSE06-D3(BJ)": 7.6, "rev-vdW-DF2": 8.7, "RPBE": 8.0}, "spread_in_decades": 1.1}, {"celsius": 200, "log10_per_second": {"r²SCAN+rVV10": 9.0, "HSE06-D3(BJ)": 8.6, "rev-vdW-DF2": 9.5, "RPBE": 8.9}, "spread_in_decades": 0.9}, {"celsius": 300, "log10_per_second": {"r²SCAN+rVV10": 9.6, "HSE06-D3(BJ)": 9.3, "rev-vdW-DF2": 10.0, "RPBE": 9.6}, "spread_in_decades": 0.7}, {"celsius": 400, "log10_per_second": {"r²SCAN+rVV10": 10.0, "HSE06-D3(BJ)": 9.8, "rev-vdW-DF2": 10.4, "RPBE": 10.0}, "spread_in_decades": 0.6}]}]}, "notes": ["HSE06-D3(BJ)'s exact exchange is on VASP's coarser grid (PRECFOCK = Fast). "], "states": {"about": "All of these are r²SCAN+rVV10's, unless a key names another method. An atom's number is its place in the cell, and a bonded neighbour is any atom within about 1.3 times the sum of the covalent radii, which at a saddle can be a mere contact. Energies count from the surface before the step, with any arriving gas far away. An imaginary wavenumber is from DFT's curvature along a direction that the optimiser's model gave, so its size is roughly a lower limit. Stiff vibrations are the harmonic ones above 1300 cm⁻¹, of the atoms around the reacting bonds alone. A slab's gap and edges are those of the whole thin slab at its k-points, surface states and underside included, so they aren't the material's own. Where a molecule has no bound empty level, its LUMO is a state of its box. The dipole is the whole cell's, and is positive where its positive end is on top. Bader's charges are from VASP's smooth valence density, in basins that critic2 found, and in tests lay up to 0.23 e from those of our DFT code (about 6% of Si's, and 10% of H's). ", "in_order": [{"state": "the surface before the step", "is": "a minimum", "energy_eV": 0.0, "lengths_Å": {"H137–N173": 4.2, "O130–H137": 0.99, "Ta153–N173": 1.99}, "bonded_neighbours_Å": {"O130": "H137 0.99, Al111 1.80, Al102 1.90", "H137": "O130 0.99", "N173": "C174 1.45, C172 1.45, Ta153 1.99"}, "bader_charges_e": {"O130": -1.51, "H137": 0.65, "Ta153": 2.76, "N173": -1.26}, "gap_eV": {"r²SCAN+rVV10": 3.24, "HSE06-D3(BJ)": 4.18}, "band_edges_from_the_vacuum_eV": {"r²SCAN+rVV10": {"highest_filled": -4.57, "lowest_empty": -1.33}, "HSE06-D3(BJ)": {"highest_filled": -5.14, "lowest_empty": -0.96}}, "dipole_e_Å": 0.53}, {"state": "the path's start", "is": "a minimum", "energy_eV": 0.29, "lengths_Å": {"H137–N173": 1.67, "O130–H137": 1.01, "Ta153–N173": 2.13}}, {"state": "the saddle", "is": "a saddle", "energy_eV": 0.4, "lengths_Å": {"H137–N173": 1.2, "O130–H137": 1.29, "Ta153–N173": 2.25}, "angles_deg": {"O130–H137–N173": 174, "Ta153–N173–H137": 97}, "bonded_neighbours_Å": {"O130": "Al111 1.76, Al102 1.83", "H137": "N173 1.20", "N173": "H137 1.20, C172 1.46, C174 1.47, Ta153 2.25"}, "bader_charges_e": {"O130": -1.54, "H137": 0.57, "Ta153": 2.76, "N173": -1.26}, "gap_eV": {"r²SCAN+rVV10": 3.38, "HSE06-D3(BJ)": 4.41}, "dipole_e_Å": 0.81}, {"state": "the path's end", "is": "a minimum", "energy_eV": 0.4, "lengths_Å": {"H137–N173": 1.14, "O130–H137": 1.4, "Ta153–N173": 2.28}, "bonded_neighbours_Å": {"O130": "Al111 1.75, Al102 1.82", "H137": "N173 1.14", "N173": "H137 1.14, C172 1.46, C174 1.47, Ta153 2.28"}, "bader_charges_e": {"O130": -1.55, "H137": 0.56, "Ta153": 2.76, "N173": -1.25}, "gap_eV": {"r²SCAN+rVV10": 3.39, "HSE06-D3(BJ)": 4.49}, "dipole_e_Å": 0.87}, {"state": "the surface after the step", "is": "a minimum", "stiff_vibrations_per_cm": [3573], "bonded_neighbours_Å": {"O130": "Al111 1.73, Al102 1.78"}, "bader_charges_e": {"O130": -1.6, "Ta153": 2.71}, "gap_eV": {"r²SCAN+rVV10": 2.98, "HSE06-D3(BJ)": 4.15}, "band_edges_from_the_vacuum_eV": {"r²SCAN+rVV10": {"highest_filled": -4.38, "lowest_empty": -1.4}, "HSE06-D3(BJ)": {"highest_filled": -5.17, "lowest_empty": -1.02}}, "dipole_e_Å": 0.75}, {"state": "the leaving gas", "is": "a molecule of C₂H₇N", "lengths_Å": {"H137–N173": 1.01}, "bonded_neighbours_Å": {"H137": "N173 1.01", "N173": "H137 1.01, C174 1.45, C172 1.45"}, "bader_charges_e": {"H137": 0.39, "N173": -1.15}, "homo_lumo_gap_eV": {"r²SCAN+rVV10": 5.13, "HSE06-D3(BJ)": 5.62}}]}, "structures": {"about": "Positions in Å of the reacting groups and the atoms that hold them, with the vacuum along +z. The slab is periodic in its plane, so two bonded atoms may be printed a cell apart. The minima and saddles are r²SCAN+rVV10's."}, "notes_on_the_results": {"doubts": ["This path's product lies 2.2 eV above the lowest that was found in r²SCAN+rVV10, so the rise to it is this path's alone, and the step's may be far lower."]}, "run_times": ["search for the lowest product with the learned potential PET-MAD and D3(BJ), 3 runs (180 to 200 atoms): 685 to 1,475 s each on 16 vCPUs (AMD EPYC, Intel Xeon).", "first guesses at the step's saddles with the learned potential PET-MAD and D3(BJ), 3 runs (180 to 200 atoms): 1,196 to 1,246 s each on 16 vCPUs (AMD EPYC).", "relaxations with a learned potential, and not DFT, 3 runs (170 to 190 atoms): 12 to 94 s each on one shared H100.", "checks of the proposed structures with the learned potential PET-MAD and D3(BJ), 4 runs (180 to 200 atoms): 103 to 391 s each on 8 vCPUs (AMD EPYC, Intel Xeon).", "r²SCAN+rVV10 relaxation in VASP, with the learned potential PET-MAD choosing the steps, 16 runs (154 to 190 atoms): 480 to 2,026 s each on 32 vCPUs (AMD EPYC, Intel Xeon).", "r²SCAN+rVV10 single point in VASP, after a rough start in RPBE, 19 runs (154 to 190 atoms): 377 to 2,023 s each on 32 vCPUs (AMD EPYC, Intel Xeon).", "r²SCAN+rVV10 relaxation of a molecule in VASP, with the learned potential PET-MAD choosing the steps, 3 runs (10 to 46 atoms): 133 to 4,478 s each on 8 vCPUs (AMD EPYC).", "r²SCAN+rVV10 single point of a molecule in VASP, after a rough start in RPBE, 3 runs (10 to 46 atoms): 103 to 8,019 s each on 8 vCPUs (AMD EPYC, Intel Xeon).", "search for the step's paths with the learned potential PET-MAD and D3(BJ) (180 atoms): 7,565 s on 16 vCPUs (Intel Xeon).", "searches for saddles and their ends with a learned potential, and not DFT, 3 runs (180 atoms): 43 to 304 s each on one shared H100.", "turning groups about their bonds, with no energies: 3 s on 4 vCPUs (Intel Xeon).", "r²SCAN+rVV10 search for saddles and their ends in VASP, with the learned potential PET-MAD choosing the steps (180 atoms): 16,410 s on 32 vCPUs (AMD EPYC).", "rev-vdW-DF2 single point in VASP, after a rough start in RPBE, 5 runs (170 to 180 atoms): 728 to 1,015 s each on 16 vCPUs (AMD EPYC, Intel Xeon).", "RPBE single point in VASP, after a rough start in RPBE, 5 runs (170 to 180 atoms): 589 to 754 s each on 16 vCPUs (AMD EPYC).", "HSE06-D3(BJ) single point in VASP, after a rough start in RPBE, 5 runs (170 to 180 atoms): 3,011 to 5,806 s each on 32 vCPUs (AMD EPYC, Intel Xeon).", "rev-vdW-DF2 single point of a molecule in VASP, after a rough start in RPBE (10 atoms): 53 s on 8 vCPUs (Intel Xeon).", "RPBE single point of a molecule in VASP, after a rough start in RPBE (10 atoms): 25 s on 8 vCPUs (Intel Xeon).", "HSE06-D3(BJ) single point of a molecule in VASP, after a rough start in RPBE (10 atoms): 37 s on 8 vCPUs (Intel Xeon).", "r²SCAN+rVV10 force constants by finite differences in VASP, 4 runs (170 to 180 atoms): 7,984 to 19,585 s each on 32 vCPUs (AMD EPYC, Intel Xeon).", "r²SCAN+rVV10 force constants by finite differences in VASP (10 atoms): 2,666 s on 8 vCPUs (AMD EPYC)."]}